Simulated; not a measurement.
{"formula": "Ba3SbP", "space_group": "Cmmm", "property": "electric field gradients and quadrupole couplings", "method": {"name": "r²SCAN+rVV10", "program": "dft", "known_error": "In our tests on 74 crystals, 83 quadrupole couplings of various elements lay typically 10% from the measured ones, and within 25% four times in five, though small ones can be far off."}, "notes": ["The gradients are for atoms at rest. Vzz is the tensor's principal value of largest size. A coupling is the size of eQVzz/h, for the isotope's tabulated quadrupole moment Q (Stone, IAEA, INDC(NDS)-0833, 2021). A site's number counts its element's sites in the structure's order.", "Spin–orbit coupling is left out, which can move the gradients at and beside Sb. In our tests it moved some heavy elements' by next to nothing, and Bi's in Bi₂Se₃ by over half."], "caution": "Some of these results are doubtful; see the notes after them.", "values": {"sites": {"Ba1": {"Vzz_1e21_V_per_m2": 11.2, "asymmetry": 0.26, "isotope": "137Ba", "quadrupole_coupling_size_MHz": 63.7, "highest_NQR_line_MHz": 32.2}, "Ba2": {"Vzz_1e21_V_per_m2": 17.6, "asymmetry": 0.34, "isotope": "137Ba", "quadrupole_coupling_size_MHz": 100, "highest_NQR_line_MHz": 51.1}, "Sb1": {"Vzz_1e21_V_per_m2": -3.13, "asymmetry": 0.85, "Vzz_axis": "along c", "isotope": "121Sb", "quadrupole_coupling_size_MHz": 41.1, "highest_NQR_line_MHz": 11.1}, "Sb2": {"Vzz_1e21_V_per_m2": -16.2, "asymmetry": 0.68, "Vzz_axis": "along c", "isotope": "121Sb", "quadrupole_coupling_size_MHz": 213, "highest_NQR_line_MHz": 59.4}, "P": {"Vzz_1e21_V_per_m2": -1.71, "asymmetry": 0.25}}}, "structure": {"cell": {"a": 10.999, "b": 16.091, "c": 4.676}, "sites": [["Ba", "4i", 0, 0.3442, 0], ["Ba", "8q", 0.1899, 0.1176, 0.5], ["Sb", "2a", 0, 0, 0], ["Sb", "2c", 0.5, 0, 0.5], ["P", "4e", 0.25, 0.25, 0]], "relaxed_in": "r²SCAN+rVV10", "starting_structure": "a calculated one from the Alexandria database"}, "ground_state": {"method": "r²SCAN+rVV10", "program": "dft", "energy_above_hull_meV_per_atom": 86, "magnetic_order": "none"}, "notes_on_the_results": {"notes": ["By Löwdin's projections, Sb1's p orbital along the axis of Vzz holds 1.31 electrons, and the two across it 1.34 each on average; Sb2's p orbital along the axis of Vzz holds 1.41 electrons, and the two across it 1.30 each on average. These counts move charge from anions to cations, so they compare only between sites with like neighbours, and to about 0.03 electron. In our tests an imbalance of under 0.2 electron followed the gradient poorly.", "Where the asymmetry is near 1, Vzz's sign and axis say little.", "The remaining notes are on the crystal's structure and ground state.", "Another structure of this formula, one from Alexandria in space group P2_1/c, lies 56 meV per atom below the crystal.", "In r²SCAN+rVV10, a gap as narrow as this crystal's is often half the real one, or less."]}, "run_times": {"this_property": ["r²SCAN+rVV10 single point with electric field gradients, 2 runs (10 atoms): 20 s (432 k-points) and 31 s (1,008 k-points) on 16 vCPUs (AMD EPYC).", "r²SCAN+rVV10 single point (10 atoms, 210 k-points): 16 s on 16 vCPUs (AMD EPYC).", "Together these used 18 vCPU-minutes."]}}